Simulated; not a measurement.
{"formula": "Ba2ZnSb2", "space_group": "Ibam", "property": "band gap under pressure", "method": {"name": "r²SCAN+rVV10, from cells of slightly less and more volume with the shape and atoms relaxed, at 0 K", "program": "dft", "known_error": "In our tests of r²SCAN on nine mostly stiff crystals without moments, the gap's dE/d ln V was on average 1.0 eV from the measured one and its dE/dP 7 meV per GPa, though a soft crystal's error per GPa can be many times that."}, "notes": ["The slopes leave out spin–orbit coupling, which can change them.", "The remaining notes are on the crystal's structure and ground state.", "Without spin–orbit coupling, a narrow gap in r²SCAN+rVV10 of a compound of Sb, Te, Hg or Tl can be too wide as well as too narrow.", "With spin–orbit coupling a gap in r²SCAN+rVV10 is usually too narrow, so it needn't be nearer the real one than the gap without."], "caution": "Some of these results are doubtful; see the notes after them.", "values": {"gap_slope_with_pressure_meV_per_GPa": -26.8, "gap_slope_with_log_volume_eV": 0.98, "least_direct_gap_slope_with_log_volume_eV": 1.28, "hydrostatic_bulk_modulus_GPa": 36.6}, "structure": {"cell": {"a": 7.197, "b": 14.161, "c": 6.966}, "sites": [["Ba", "8j", 0.2038, 0.3632, 0], ["Zn", "4a", 0, 0, 0.25], ["Sb", "8j", 0.2054, 0.1104, 0]], "relaxed_in": "r²SCAN+rVV10", "starting_structure": "a measured one from the Crystallography Open Database"}, "ground_state": {"method": "r²SCAN+rVV10", "program": "dft", "energy_above_hull_meV_per_atom": 0, "band_gap_eV": 0.56, "band_gap_with_spin_orbit_eV": 0.36, "magnetic_order": "none"}, "notes_on_the_results": {"notes": ["With 2% less and more volume (steps of 0.02 in ln V), and the shape and atoms relaxed, the pressure changes by +0.77 and −0.69 GPa, which is a bulk modulus of 36.6 GPa. Each 1% of volume changes a by 0.34%, b by 0.33% and c by 0.33%.", "The r²SCAN+rVV10 gap changes by −20 meV when squeezed and by +19 meV when stretched, so dE/d ln V is 0.98 eV and dE/dP is −26.8 meV per GPa.", "The least direct gap changes by −26 meV when squeezed and by +25 meV when stretched, so its dE/d ln V is 1.28 eV and its dE/dP is −35.1 meV per GPa.", "A slope of under 1 eV in the volume is within the method's error, so even its sign is unsure."]}, "run_times": {"this_property": ["r²SCAN+rVV10 relaxation in a fixed cell, 6 runs (10 atoms, 128 k-points): from 7 s (1 step) to 15 s (3 steps) on 16 vCPUs (AMD EPYC), summing to 68 s.", "r²SCAN+rVV10 single point with band energies, 3 runs (10 atoms, bands at 25 k-points): from 16 s (75 k-points) to 17 s (72 k-points) on 4 vCPUs (AMD EPYC), summing to 49 s.", "Together these used 21 vCPU-minutes."]}}